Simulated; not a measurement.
{"formula": "GaAl3P4", "space_group": "P-43m", "property": "a dopant's or impurity's charge states, levels and formation energy", "of": {"defect": "Co on Ga's site"}, "series": ["Guests on Ga's site in GaAl3P4 (P-43m)", "Co on Ga's site in different crystals"], "results": {"r²SCAN": {"method": {"name": "r²SCAN supercell at one k-point, searched from several starting structures in PBEsol, corrected for its size, and set against HSE06's band edges, with the energies of the states that are stable or nearly so from a larger supercell of 96 atoms", "program": "VASP 6.6.1 for the supercells and the alignment of the band edges, and our DFT code for the host's permittivities, gap in HSE06 and competing phases, with our own scripts for the search, the relaxations and the size correction", "known_error": "As it's run here, against 45 measured levels of 3d metals on a site (19 in Si or Ge), this method was 0.21 eV off on average, or 17% of the gap (101% at worst), and mostly too high, where guessing mid-gap is 24% off. Any that it didn't find in the gap (8) count as at its edge. That missed our pass mark, since it often mistook the change from one guest to another. As it's run here, 30 levels of 3d metals were 0.19 eV from measured ones on average, or 22% of their mean depth, and mostly too high. Any that it didn't find in the gap (1) count as at its edge. The tests of the method as it's run here weren't blind: the calculation, and our rules for which values count, were refined after results on those cases had been seen, though nothing was fitted to them. With earlier builds and no larger supercell, a blind test passed our mark on 28 levels of Ti to Cu, nearly all in tetrahedral semiconductors, whose depths were 0.18 eV from measured ones on average (21% of the mean depth), though both in gaps of over 3.5 eV were 0.8 eV too high. Formation energies were checked only for 8 interstitial 3d metals in Si, and were 0.43 eV (16%) from measured ones on average, and mostly too low.", "formation_energies": "They are VASP's, all lowered by 0.02 eV, which is our DFT code's difference from it on single points at a charge of −1, each with its own elements. That is because VASP's PAW files here are lighter."}, "values": {"host_band_gap_in_HSE06_eV": 2.31, "stable_charges": [1, 0, -1], "transition_levels": [{"charges": "+1/0", "above_valence_band_eV": 0.38, "below_conduction_band_eV": 1.93}, {"charges": "0/-1", "above_valence_band_eV": 0.67, "below_conduction_band_eV": 1.63}], "formation_energy_with_fermi_level_at_valence_band_top_eV": {"+2": 1.8, "+1": 1.69, "0": 2.07, "-1": 2.74, "-2": 5.21}, "formation_energy_with_fermi_level_in_mid_gap_eV": 1.59, "growth_for_these_energies": {"favours_the_defect": "most", "chemical_potentials_from_elements_at_0_K_eV": {"Co": -0.53, "Ga": -0.54}, "in_equilibrium_with": ["solid GaP from the Materials Project", "solid CoP from the Materials Project"]}, "unpaired_electrons": {"+1": 1, "0": null, "-1": 3}}, "bader_charges": {"method": "Bader's partition of r²SCAN's density in our DFT code, on VASP's structures and spins, in units of e. They are usually much smaller than formal charges.", "by_the_cell's_charge": {"+1": {"guest": 0.45, "atom_that_it_replaces": 0.92, "nearest_neighbours": [{"element": "P", "count": 4, "mean_charge": -1.62, "in_the_perfect_crystal": -1.89}]}, "0": {"guest": 0.55, "atom_that_it_replaces": 0.92, "nearest_neighbours": [{"element": "P", "count": 4, "mean_charge": -1.79, "in_the_perfect_crystal": -1.89}]}, "−1": {"guest": 0.63, "atom_that_it_replaces": 0.92, "nearest_neighbours": [{"element": "P", "count": 4, "mean_charge": -1.95, "in_the_perfect_crystal": -1.89}]}}}, "second_code": {"method": "Our DFT code repeated the stable states in r²SCAN as single points on VASP's structures and spins, with its own PAW files and its own energies of the elements. It then searched each for a lower electronic state, with the spin free and the atoms held. The structures, the band edges, any change in a larger supercell and any hydrogen-like estimate are taken from the first calculation, so those aren't checked.", "levels_above_valence_band": {"(+1/0)": {"VASP_eV": 0.38, "dft_eV": 0.37, "difference_as_percent_of_the_gap": -0.6}, "(0/−1)": {"VASP_eV": 0.67, "dft_eV": 0.66, "difference_as_percent_of_the_gap": -0.6}}, "formation_energy_from_the_elements_in_mid_gap": {"VASP_eV": 1.63, "dft_eV": 1.6, "difference_as_percent": -1.5}, "search_by_charge": {"+1": "It found no state more than 0.05 eV lower.", "0": "It found no state more than 0.05 eV lower.", "−1": "It found no state more than 0.05 eV lower."}}}, "HSE06": {"method": {"name": "HSE06 supercell at one k-point, with the atoms relaxed from where r²SCAN left them after a search in PBEsol, and corrected for its size, with r²SCAN's changes of energy in a larger supercell of 96 atoms", "program": "Our DFT code, after the semilocal runs in VASP 6.6.1, with our own scripts for the search, the relaxations and the size correction", "known_error": "As it's run here, against 45 measured levels of 3d metals on a site (19 in Si or Ge), this method was 0.18 eV off on average, or 16% of the gap (101% at worst), where guessing mid-gap is 24% off. Any that it didn't find in the gap (7) count as at its edge. That missed our pass mark, since it often mistook the change from one guest to another. As it's run here, 30 levels of 3d metals were 0.18 eV from measured ones on average, or 21% of their mean depth. Any that it didn't find in the gap (5) count as at its edge. The tests of the method as it's run here weren't blind: the calculation, and our rules for which values count, were refined after results on those cases had been seen, though nothing was fitted to them."}, "values": {"host_band_gap_eV": 2.31, "stable_charges": [1, 0, -1], "transition_levels": [{"charges": "+1/0", "above_valence_band_eV": 0.05, "below_conduction_band_eV": 2.26}, {"charges": "0/-1", "above_valence_band_eV": 0.32, "below_conduction_band_eV": 1.98}], "capture_of_a_carrier": {"charge_before": 0, "captures": "electron", "zero_phonon_line_eV": 1.98, "relaxation_energy_eV": 0.19, "mean_phonon_energy_meV": 40, "huang_rhys_factor": 4.8, "classical_barrier_to_nonradiative_capture_eV": 4.15, "emission_peak_if_radiative_eV": 1.79, "emission_width_at_300_K_eV": 0.26}}}, "DD-RSH-CAM": {"method": {"name": "DD-RSH-CAM supercell at one k-point, with the atoms relaxed from where r²SCAN left them after a search in PBEsol, and also from where the other hybrid did, and corrected for its size, with r²SCAN's changes of energy in a larger supercell of 96 atoms", "program": "Our DFT code, after the semilocal runs in VASP 6.6.1, with our own scripts for the search, the relaxations and the size correction", "known_error": "As it's run here, against 42 measured levels of 3d metals on a site (19 in Si or Ge), this method was 0.23 eV off on average, or 19% of the gap (89% at worst), where guessing mid-gap is 24% off. Any that it didn't find in the gap (7) count as at its edge. That missed our pass mark, since it often mistook the change from one guest to another. It gave no value for 3 more. As it's run here, 27 levels of 3d metals were 0.44 eV from measured ones on average, or 51% of their mean depth. We count that as a miss. Any that it didn't find in the gap (7) count as at its edge. It gave no value for 3 more, which may be the harder ones. The tests of the method as it's run here weren't blind: the calculation, and our rules for which values count, were refined after results on those cases had been seen, though nothing was fitted to them."}, "values": {"stable_charges": null, "transition_levels": null}}}, "formation_energy_from_the_elements_in_mid_gap": {"about": "The guest comes from its element at 0 K, and any atom that it replaces returns to its own, so no compound limits their chemical potentials. The Fermi level is in the middle of HSE06's gap, and each method has its own lowest charge there. The elements have r²SCAN's structures and magnetic orders in each method, but for weak moments and moves worth under 0.05 eV, and any change that r²SCAN found in a larger supercell is added in each. Unless it's noted otherwise, the r²SCAN and rev-vdW-DF2 values are VASP's, shifted by our DFT code's difference from it on single points in r²SCAN. The HSE06 value comes from the same code and supercells as its levels, with no dispersion forces. The rev-vdW-DF2 value comes from single points in VASP on r²SCAN's structures and spins, at each charge within 0.5 eV of the lowest in r²SCAN. HSE06's and rev-vdW-DF2's formation energies haven't been checked against measurements. HSE06's value rests on elemental Co, and a hybrid is poorly suited to a magnetic metal.", "r²SCAN": {"program": "VASP, shifted towards our DFT code", "charge": -1, "energy_eV": 1.6}, "HSE06": {"program": "our DFT code", "charge": -1, "energy_eV": 0.84, "by_charge_with_fermi_level_at_valence_band_top_eV": {"+1": 1.62, "0": 1.67, "−1": 1.99}}, "rev-vdW-DF2": {"program": "VASP, shifted towards our DFT code", "charge": -1, "energy_eV": 1.88}, "agreement": {"on_the_sign": "they agree", "spread_eV": 1.04, "spread_as_percent_of_the_mean_size": 72}}, "explaining_quantities": {"about": "These are for the first supercell, and the charges that came out stable, except those whose energy is only an estimate. Each functional relaxes from the last one's structure, and stops once it's predicted to gain under 8 meV more (16 in r²SCAN, after its first step), so distances may be a few hundredths of an Å off its own minimum, or still the last one's. One k-point can split bonds that should be equal, by as much as 6% for a soft centre in a narrow gap, and so a splitting of that size doesn't show a real distortion. A guest's move off its site may be false too. Orbitals are Kohn–Sham ones at the supercell's one k-point, which misses the band edges, and count from that functional's own valence-band top with no correction for the cell's charge, so they aren't transition levels. The nearest atoms needn't all be bonded.", "host_band_edges_on_r²SCAN's_structure_with_the_mean_potentials_aligned": {"r²SCAN": {"valence_band_top_eV": 0.0, "conduction_band_bottom_eV": 1.94}, "HSE06": {"valence_band_top_eV": -0.29, "conduction_band_bottom_eV": 2.02}}, "host_static_permittivity_in_r²SCAN_principal_values": [10.0, 10.0, 10.0], "r²SCAN": {"moments_and_shares": "within VASP's atomic spheres", "nearest_atoms_of_the_replaced_atom_Å": {"P": [2.37, 2.37, 2.37, 2.37]}, "by_charge": {"+1": {"nearest_atoms_Å": {"P": [2.21, 2.22, 2.22, 2.22]}, "guest_off_its_site_Å": 0.05, "largest_move_of_a_host_atom_Å": 0.19, "the_cell's_moment_μB": 1, "moment_on_the_guest_μB": 0.97, "highest_filled_orbital": {"eV": -0.16, "percent_on_the_guest": 37}, "lowest_empty_orbital": {"eV": 0.29, "percent_on_the_guest": 48}}, "0": {"is_settled": false, "nearest_atoms_Å": {"P": [2.26, 2.26, 2.26, 2.26]}, "guest_off_its_site_Å": 0.0, "largest_move_of_a_host_atom_Å": 0.15, "the_cell's_moment_μB": 2, "moment_on_the_guest_μB": 1.68, "highest_filled_orbital": {"eV": 0.01, "percent_on_the_guest": 35}, "lowest_empty_orbital": {"eV": 0.38, "percent_on_the_guest": 44}}, "-1": {"nearest_atoms_Å": {"P": [2.3, 2.3, 2.3, 2.3]}, "guest_off_its_site_Å": 0.0, "largest_move_of_a_host_atom_Å": 0.07, "the_cell's_moment_μB": 3, "moment_on_the_guest_μB": 2.21, "highest_filled_orbital": {"eV": 0.14, "percent_on_the_guest": 36}, "lowest_empty_orbital": {"eV": 1.89, "percent_on_the_guest": 83}}}}, "HSE06": {"moments_and_shares": "Hirshfeld's and Voronoi's, in our DFT code", "nearest_atoms_of_the_replaced_atom_Å": {"P": [2.37, 2.37, 2.37, 2.37]}, "by_charge": {"+1": {"nearest_atoms_Å": {"P": [2.31, 2.31, 2.33, 2.33]}, "guest_off_its_site_Å": 0.02, "largest_move_of_a_host_atom_Å": 0.1, "the_cell's_moment_μB": 1, "moment_on_the_guest_μB": 2.04, "highest_filled_orbital": {"eV": -0.4, "percent_on_the_guest": 8}, "lowest_empty_orbital": {"eV": 0.27, "percent_on_the_guest": 14}}, "0": {"nearest_atoms_Å": {"P": [2.33, 2.33, 2.33, 2.34]}, "guest_off_its_site_Å": 0.0, "largest_move_of_a_host_atom_Å": 0.09, "the_cell's_moment_μB": 2, "moment_on_the_guest_μB": 2.25, "highest_filled_orbital": {"eV": -0.21, "percent_on_the_guest": 10}, "lowest_empty_orbital": {"eV": 0.38, "percent_on_the_guest": 16}}, "-1": {"nearest_atoms_Å": {"P": [2.35, 2.35, 2.35, 2.35]}, "guest_off_its_site_Å": 0.0, "largest_move_of_a_host_atom_Å": 0.03, "the_cell's_moment_μB": 3, "moment_on_the_guest_μB": 2.5, "highest_filled_orbital": {"eV": -0.11, "percent_on_the_guest": 11}, "lowest_empty_orbital": {"eV": 2.77, "percent_on_the_guest": 21}}}}, "DD-RSH-CAM": {"moments_and_shares": "Hirshfeld's and Voronoi's, in our DFT code", "nearest_atoms_of_the_replaced_atom_Å": {"P": [2.38, 2.38, 2.38, 2.38]}, "by_charge": {"+1": {"is_settled": false, "nearest_atoms_Å": {"P": [2.39, 2.42, 2.45, 2.47]}, "guest_off_its_site_Å": 0.01, "largest_move_of_a_host_atom_Å": 0.09, "the_cell's_moment_μB": 1, "moment_on_the_guest_μB": 2.59, "highest_filled_orbital": {"eV": -0.43, "percent_on_the_guest": 7}, "lowest_empty_orbital": {"eV": 0.37, "percent_on_the_guest": 10}}, "0": {"is_settled": false, "nearest_atoms_Å": {"P": [2.4, 2.41, 2.42, 2.45]}, "guest_off_its_site_Å": 0.01, "largest_move_of_a_host_atom_Å": 0.08, "the_cell's_moment_μB": 2, "moment_on_the_guest_μB": 2.68, "highest_filled_orbital": {"eV": -0.27, "percent_on_the_guest": 7}, "lowest_empty_orbital": {"eV": 0.38, "percent_on_the_guest": 9}}, "-1": {"is_settled": false, "nearest_atoms_Å": {"P": [2.4, 2.4, 2.4, 2.4]}, "guest_off_its_site_Å": 0.0, "largest_move_of_a_host_atom_Å": 0.03, "the_cell's_moment_μB": 3, "moment_on_the_guest_μB": 2.78, "highest_filled_orbital": {"eV": -0.2, "percent_on_the_guest": 7}, "lowest_empty_orbital": {"eV": 3.0, "percent_on_the_guest": 2}}}}}, "structure": {"host": {"relaxed_in": "r²SCAN", "relaxed_by": "our DFT code", "cell": {"a": 5.473}, "sites": [["Ga", "1a", 0, 0, 0], ["Al", "3c", 0, 0.5, 0.5], ["P", "4e", 0.2502, 0.2502, 0.2502]], "starting_structure": "an ordered model of a disordered alloy, made by putting other elements into a structure from the Materials Project or the Crystallography Open Database and relaxing it with the learned potential PET-OMat"}, "defect_in_r²SCAN": {"supercell_vectors_Å": [[-5.473, -5.473, 5.473], [-5.473, 5.473, 5.473], [-5.473, 0.0, -10.945]], "the_16_nearest_atoms_from_the_guest_by_charge_Å": {"+1": [["P", 1.28, 1.31, 1.24], ["P", -1.3, 1.31, -1.23], ["P", 1.36, -1.18, -1.3], ["P", -1.36, -1.17, 1.31], ["Al", -0.03, -2.62, -2.69], ["Al", 0.03, -2.62, 2.7], ["Al", -2.74, -2.65, -0.01], ["Al", 2.75, -2.65, 0.02], ["Al", -2.74, 0.02, -2.7], ["Al", 0.03, 2.75, -2.69], ["Al", 2.74, 0.02, 2.71], ["Al", -0.03, 2.75, 2.71], ["Al", 2.74, 2.77, -0.04], ["Al", -2.74, 2.77, 0.05], ["Al", 2.77, 0.08, -2.76], ["Al", -2.77, 0.09, 2.76]], "0, not settled": [["P", 1.33, 1.24, 1.34], ["P", -1.34, 1.24, -1.33], ["P", -1.34, -1.23, 1.34], ["P", 1.34, -1.24, -1.34], ["Al", 0.01, -2.68, 2.71], ["Al", -2.71, -2.67, -0.01], ["Al", 0.0, -2.68, -2.71], ["Al", 2.71, -2.68, 0.0], ["Al", 0.0, 2.68, -2.71], ["Al", 2.71, 2.68, -0.01], ["Al", 0.0, 2.68, 2.72], ["Al", -2.72, 2.68, 0.01], ["Al", 2.76, -0.01, 2.75], ["Al", -2.76, -0.01, -2.76], ["Al", 2.77, 0.0, -2.77], ["Al", -2.77, 0.01, 2.77]], "-1": [["P", 1.33, 1.33, 1.33], ["P", -1.33, 1.33, -1.33], ["P", 1.33, -1.33, -1.33], ["P", -1.33, -1.33, 1.33], ["Al", 0.01, 2.72, 2.71], ["Al", -0.01, 2.72, -2.71], ["Al", -2.71, 2.72, -0.02], ["Al", 2.72, 0.02, 2.71], ["Al", -2.72, 0.02, -2.71], ["Al", 2.71, 2.72, 0.02], ["Al", 0.02, -2.72, -2.72], ["Al", 2.72, -2.72, -0.02], ["Al", -2.71, -2.72, 0.02], ["Al", -2.72, -0.02, 2.72], ["Al", -0.02, -2.72, 2.72], ["Al", 2.72, -0.02, -2.72]]}}}, "notes": {"on all the methods": ["Charges from +2 to −4 were calculated, in a supercell of 48 atoms whose images lie 9.5 Å apart. There, at one mean-value k-point, away from Γ, VASP relaxed 54 defect structures with PBEsol, and then, with r²SCAN, the best at each charge that the defect held. A relaxation stops, often at its first step in the second functional, once it is predicted to gain under 4 meV more in the first or 8 meV in the second (16 after its first step), and that gain is counted. One that runs out of steps may have up to 50 meV left. The size correction (after Kumagai and Oba) uses a static permittivity of 10.0. Of the structures in PBEsol, 20 began from random distortions, at charges of +2, +1, 0, −1 and −2. Where PBEsol left other forms near the best there, the lowest few were relaxed in r²SCAN too. That stage found no clearly lower state that is counted.", "An electron that might trap itself beside it wasn't sought.", "Every value leaves out spin–orbit coupling, which in r²SCAN narrows the host's gap by 0.02 eV (1%).", "The host was relaxed with its symmetry kept. On a coarser k-mesh that both codes took, VASP's gap with the supercell's PAW files differs from our DFT code's in HSE06 by +0.003 eV (+0.1%), and in DD-RSH-CAM by +0.009 eV (+0.4%).", "DD-RSH-CAM's share of exact exchange comes from the electronic permittivity in r²SCAN, and wasn't made self-consistent. Fitted to the screening in the random-phase approximation on r²SCAN's bands, its inverse range is 1.24 Å⁻¹.", "The search can still miss a lower structure. In 91 settled defects of a random sample, twelve further random starting structures at each charge that they held lowered the least energy at some Fermi level by over 0.1 eV in 11, in r²SCAN's first supercell. The median of those falls was 0.4 eV (17% of the gap), and the largest 1.9 eV. Counting unstable charges too, 27 of 424 states fell by over 0.1 eV. This record's values include no such further random structures.", "To scale any error here, 0.1 eV is 4.3% of this crystal's gap in HSE06. The tests and other runs of ours that the methods' notes cite mostly used earlier builds of the programs."], "on r²SCAN": ["Aligned by the mean electrostatic potential, HSE06's valence-band top lies 0.29 eV below r²SCAN's, and its conduction-band bottom 0.08 eV above r²SCAN's, whose gap is 1.94 eV with the supercell's settings. Unless it is said below, a deep level stays put while those edges move, so its depth changes by that edge's shift.", "With r²SCAN, VASP also relaxed the states that are stable or nearly so in a larger supercell, of 96 atoms whose images lie 13.4 Å apart, and corrected them likewise. That changed their energies by −0.39 eV at +2, −0.27 eV at +1, −0.10 eV at 0, −0.03 eV at −1 and −0.08 eV at −2. The results include those changes, while the structures and the relaxation that follows a capture are the first cell's. Any other charge takes the change of the nearest one that was repeated. Counting from the valence-band top, the first cell alone gave (+1/0) at 0.21 eV; (0/−1) at 0.61 eV. A still larger cell might move (+1/0) by up to as much again, either way.", "At a charge of 0, with two unpaired electrons and 95% of the atoms' spin on one Co, it has 4 P at 2.26 Å, where Ga had 4 P at 2.37 Å. At a charge of −1, with three unpaired electrons and 90% of the atoms' spin on one Co, it has 4 P at 2.30 Å, where Ga had 4 P at 2.37 Å. At a charge of +1, with one unpaired electron and 85% of the atoms' spin on one Co, it has 4 P at 2.22 Å, where Ga had 4 P at 2.37 Å.", "These energies put the crystal 3 meV per atom above its competing phases of other formulas, which is within the functional's error, so it is taken as level with them, which narrows the chemical potentials' range or fixes them.", "Of that relaxation, 0.06 eV is the correction for the cell's size, mostly for the ions' polarisation beyond it. The motion and its forces are only those within the cell. By the forces that set off that motion, the phonons' mean energy is 40 meV, and so the Huang–Rhys factor is 7.7. That makes the band 0.26 eV wide at half its height in the cold, and 0.32 eV at 300 K. The two states' parabolas cross 1.4 eV up, which is the classical barrier to capture without light. Any error in HSE06's gap passes into these energies. Stiff modes rule the phonons' mean energy, so the Huang–Rhys factor is a lower bound. This isn't the light of a transition within Co's own d or f shells, which wasn't calculated. In our tests of an earlier version of this method in GaN, emission peaks were 0.15 to 0.9 eV too low, or 4 to 26% of its gap.", "Where Co has a partly filled d or f shell, its levels are less sure, since r²SCAN misplaces such a shell. The spin isn't settled, since in the first supercell, with four unpaired electrons the charge of 0 lies only about 0.09 eV higher than with two.", "With the Fermi level at the valence-band top, the formation energy is 12.68 eV at a charge of −4. By these runs that charge is never stable, and in a larger cell the defect may not keep it.", "The chemical potentials rest on energies at 0 K in r²SCAN, by our DFT code, of the elements, the host and any competing phases, each relaxed within its symmetry and searched for lower magnetic states in small cells. Those phases were picked from lists of known and predicted crystals by earlier calculations and learned potentials' estimates, so one may have been missed. Unmeasured cells that seem to be only the host with a little of the guest weren't counted.", "The formation energy depends only on the difference between the two chemical potentials, and other pairs may give the same.", "Only the nearest neighbours are listed, so longer bonds may be left out."], "on HSE06": ["Our DFT code then relaxed the perfect cell and ten of the defect's structures in HSE06, on the same lattice. The perfect cell's atoms hardly moved. The valence-band top and the gap of 2.31 eV are HSE06's by our DFT code for the crystal's own cell, whose atoms were relaxed likewise, but on a k-mesh and with its symmetry kept. That hardly changed the gap.", "At each structure's end our DFT code searched for a lower electronic state, with the net spin free. The atoms were held in that search, so it can miss a state that is lower only once they have moved. At a charge of +2 the state that counts is that search's, with opposed moments and no net spin, and lies 0.28 eV below the state with no net spin from which the search began, which is part of its gain on relaxing. At a charge of −4 it found a state 0.64 eV lower, with a net moment of 2.0 μB, which isn't counted, since a carrier is in a band or a wide orbital there, which gains too much by exchange with itself in so small a cell.", "With r²SCAN, VASP also relaxed the states that are stable or nearly so in a larger supercell, of 96 atoms whose images lie 13.4 Å apart, and corrected them likewise. That changed their energies by −0.39 eV at +2, −0.27 eV at +1, −0.10 eV at 0, −0.03 eV at −1 and −0.08 eV at −2. HSE06 wasn't run in that cell, and its energies at those charges are given the same changes. A still larger cell might move a level by up to as much again, either way. Any other charge takes the change of the nearest one that was repeated.", "As the Fermi level rises through the gap, the defect's charge goes from +1 to 0, then −1. (+1/0) lies 0.05 eV above the valence-band top and 2.26 eV below the conduction-band bottom. (0/−1) lies 0.32 eV above the valence-band top and 1.98 eV below the conduction-band bottom.", "Counting from the valence-band top, the study from r²SCAN's energies, in the same gap, has (+1/0) at 0.38 eV; (0/−1) at 0.67 eV.", "At a charge of 0, with two unpaired electrons and 86% of the atoms' spin on one Co, it has 4 P at 2.33 Å, where Ga had 4 P at 2.37 Å. At a charge of +1, with one unpaired electron and 66% of the atoms' spin on one Co, it has 4 P at 2.31 to 2.33 Å, where Ga had 4 P at 2.37 Å. At a charge of −1, with three unpaired electrons and 84% of the atoms' spin on one Co, it has 4 P at 2.35 Å, where Ga had 4 P at 2.37 Å.", "The defect's own relaxation in HSE06 gained 0.29 eV at +2, 0.16 eV at +1, 0.10 eV at 0, 0.06 eV at −1, 0.02 eV at −2 and 0.01 eV at −4.", "At a charge of 0 the defect can capture an electron from the conduction-band bottom, which frees 1.98 eV. The atoms then move, by 1.5 amu^½ Å in mass-weighted distance, and give 0.19 eV to phonons, so the emission peaks at 1.79 eV. Of that relaxation, 0.06 eV is the correction for the cell's size, mostly for the ions' polarisation beyond it. The motion and its forces are only those within the cell. By the forces that set off that motion, the phonons' mean energy is 40 meV, and so the Huang–Rhys factor is 4.8. That makes the band 0.21 eV wide at half its height in the cold, and 0.26 eV at 300 K. The two states' parabolas cross 4.2 eV up, which is the classical barrier to capture without light. Any error in HSE06's gap passes into these energies. Stiff modes rule the phonons' mean energy, so the Huang–Rhys factor is a lower bound. This isn't the light of a transition within Co's own d or f shells, which wasn't calculated. This hybrid's light, as it's calculated here, wasn't checked against measurement.", "Where Co has a partly filled d or f shell, its levels are less sure, since its starting structures and spins come from semilocal functionals, and a hybrid too can misplace such a shell.", "The level (+1/0) lies so near the valence-band top that the charge +1 may not be stable.", "Only the nearest neighbours are listed, so longer bonds may be left out."], "on DD-RSH-CAM": ["Our DFT code then relaxed the perfect cell and eleven of the defect's structures in DD-RSH-CAM, on the same lattice. The perfect cell's atoms moved by up to 0.01 Å, which gained 0.01 eV, and the defect's structures were given the same moves beforehand. The valence-band top and the gap of 2.46 eV are DD-RSH-CAM's by our DFT code for the crystal's own cell, whose atoms were relaxed likewise, but on a k-mesh and with its symmetry kept. That widened the gap by 0.01 eV. DD-RSH-CAM's share of exact exchange falls from 100% at short range to 13% at long range, which is the inverse of the crystal's electronic permittivity, and is half way between at 0.4 Å.", "At each structure's end our DFT code searched for a lower electronic state, with the net spin free. The atoms were held in that search, so it can miss a state that is lower only once they have moved. At a charge of +2 the state that counts is that search's, with opposed moments and no net spin, and lies 2.96 eV below the state with no net spin from which the search began, which is part of its gain on relaxing. At a charge of −2 it found a state 0.49 eV lower, with a net moment of 2.0 μB, which isn't counted, since a carrier is in a band or a wide orbital there, which gains too much by exchange with itself in so small a cell.", "At a charge of +1 the defect was also relaxed from the structure and spin that it has in HSE06, which gave no clearly lower state that it holds tightly.", "With r²SCAN, VASP also relaxed the states that are stable or nearly so in a larger supercell, of 96 atoms whose images lie 13.4 Å apart, and corrected them likewise. That changed their energies by −0.39 eV at +2, −0.27 eV at +1, −0.10 eV at 0, −0.03 eV at −1 and −0.08 eV at −2. DD-RSH-CAM wasn't run in that cell, and its energies at those charges are given the same changes. A still larger cell might move a level by up to as much again, either way. Any other charge takes the change of the nearest one that was repeated.", "Its levels in DD-RSH-CAM aren't settled, since at a charge of +1 a carrier has a wide orbital, which in so small a cell gains up to 0.2 eV too much by exchange with itself.", "Counting from the valence-band top, the study from r²SCAN's energies, in HSE06's gap of 2.3 eV, has (+1/0) at 0.38 eV; (0/−1) at 0.67 eV.", "These further numbers aren't settled. By DD-RSH-CAM's own states, at +2, +1, 0, −1, −2 and −4, (+1/0) lies 0.09 eV above the valence-band top, and (0/−1) lies 0.29 eV above the valence-band top. The energy of so spread a hole depends on the cell. At its one k-point, the perfect crystal's highest filled level lies 0.52 eV below the valence-band top, and the hole gains up to 0.24 eV by exchange with itself."]}, "run_times": ["HSE06 single point, with a search for lower states, in our DFT code, 2 runs (48 atoms): 168 to 295 s each on 8 vCPUs (Intel Xeon).", "HSE06 relaxation, with a search for lower states, in our DFT code, 11 runs (48 atoms): 138 to 5,291 s each on 8 vCPUs (AMD EPYC, Intel Xeon).", "HSE06 band edges of the host in our DFT code, 2 runs (8 atoms): 9 to 33 s each on 16 vCPUs (AMD EPYC, Intel Xeon).", "HSE06 relaxation of the host's own cell in our DFT code (8 atoms): 13 s on 8 vCPUs (AMD EPYC).", "DD-RSH-CAM single point, with a search for lower states, in our DFT code (48 atoms): 145 s on 8 vCPUs (AMD EPYC).", "DD-RSH-CAM relaxation, with a search for lower states, in our DFT code, 12 runs (48 atoms): 147 to 6,257 s each on 8 vCPUs (AMD EPYC, Intel Xeon).", "DD-RSH-CAM band edges of the host in our DFT code, 2 runs (8 atoms): 9 to 14 s each on 16 vCPUs (AMD EPYC).", "DD-RSH-CAM relaxation of the host's own cell in our DFT code (8 atoms): 17 s on 8 vCPUs (AMD EPYC).", "HSE06 single point of a reference in our DFT code, 2 runs (2 to 4 atoms): 28 to 239 s each on 8 vCPUs (AMD EPYC).", "r²SCAN single point, with a search for lower states, in our DFT code, 4 runs (48 atoms): 29 to 159 s each on 8 vCPUs (AMD EPYC, Intel Xeon).", "r²SCAN single point of a reference in our DFT code, 2 runs (2 to 4 atoms): 4 to 28 s each on 8 vCPUs (AMD EPYC)."]}